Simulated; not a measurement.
{"formula": "ZrPd", "space_group": "Cmcm", "property": "relaxed structure and ground state", "method": {"name": "PBE+D3", "program": "dft", "in_general": "The crystal is relaxed with density functional theory in a plane-wave PAW code, using PBE+D3, with spin. That is PBE, a GGA functional, with the D3(BJ) correction for dispersion forces. DFT starts from a learned potential's guess (PET-MAD or PET-OMat) where that lies near the starting structure, and from the starting structure too where the guess goes far. A few collinear magnetic orders are tried wherever a moment survives, and the relaxation keeps the starting symmetry unless such an order lowers it. All this is at 0 K, for perfectly ordered crystals, without zero-point energy, spin–orbit coupling or a Hubbard U."}, "structure": {"cell": {"a": 3.209, "b": 10.33, "c": 4.446}, "sites": [["Zr", "4c", 0, 0.1451, 0.25], ["Pd", "4c", 0, 0.4128, 0.25]], "relaxed_in": "PBE+D3", "starting_structure": "a calculated one from the Materials Project", "before_relaxation": {"space_group": "Cmcm", "cell": {"a": 3.377, "b": 10.417, "c": 4.333}, "sites": [["Zr", "4c", 0, 0.1408, 0.25], ["Pd", "4c", 0, 0.4108, 0.25]]}}, "values": {"volume_Å3_per_atom": 18.42, "density_g_per_cm3": 8.91, "formation_energy_eV_per_atom": -0.648, "band_gap_eV": 0.0, "magnetic_order": "none"}, "notes_on_the_results": {"notes": ["Relaxed ZrPd: space group Cmcm, 4 atoms in the primitive cell, 18.42 Å³ per atom, 8.91 g/cm³", "Neighbours: Zr has 7 Pd (1 at 2.77, 4 at 2.81 and 2 at 2.89 Å) and 6 Zr (2 at 3.21 and 4 at 3.49 Å). Pd has 7 Zr (1 at 2.77, 4 at 2.81 and 2 at 2.89 Å) and 4 Pd (2 at 2.86 and 2 at 3.21 Å).", "Formation energy: −0.648 eV per atom, from hcp Zr (space group P6_3/mmc) and fcc Pd (space group Fm-3m).", "Magnetism: no moments. No lower state came from starting with parallel or opposed spins.", "Band gap (PBE+D3): none, so it is a metal. The density of states at the Fermi level, averaged over about 0.1 eV, is 0.67 per eV per atom."]}, "run_times": {"this_calculation": ["PBE+D3 single point, 10 runs: from 4 s (4 atoms, 480 k-points, light settings) to 10 s (8 atoms, 240 k-points, spin-polarised, light settings) on 4 vCPUs, summing to 75 s.", "PBE+D3 relaxation (4 atoms, 480 k-points, 7 steps): 12 s on 4 vCPUs (AMD EPYC).", "PBE+D3 relaxation (4 atoms, 3,000 k-points, 7 steps): 20 s on 16 vCPUs (AMD EPYC).", "PBE+D3 single point with band energies (4 atoms, 576 k-points, bands at 490 k-points): 14 s on 4 vCPUs (AMD EPYC).", "s-dftd3, D3 dispersion energies at several volumes (4 atoms): 1 s on 4 vCPUs (AMD EPYC).", "Together these used 12 vCPU-minutes."]}}